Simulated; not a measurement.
{"formula": "TaRu", "space_group": "P4/mmm", "property": "shifts of the vibrations at Γ with pressure", "method": {"name": "harmonic modes at Γ, from force constants by perturbation theory in r²SCAN, in cells with 2% less and more volume, with the shape and atoms relaxed", "program": "The DFT code, with our own scripts for the modes and their slopes", "known_error": "In our only test on a metal, Sb, the slope was nearly twice the measured one, while in 14 insulators without moments, half of 62 measured slopes, all under 10 cm⁻¹ per GPa, were met within 0.4."}, "notes": ["A Grüneisen parameter is −d ln ν/d ln V, and a slope is that times the frequency over the bulk modulus, both at zero pressure and 0 K.", "In our tests, two codes' Grüneisen parameters differed by up to 0.15 for lines above 170 cm⁻¹, and mostly by up to 0.4 for those from 90 to 150, and none under 90 was compared. For a line near 90 cm⁻¹ that pressure softens fast, they were −5.9 and −4.4.", "The k-points can move a metal's low modes far: in our tests a denser mesh raised one by half in one metal, and made a large imaginary one real in another.", "The values leave out spin–orbit coupling.", "The remaining notes are on the crystal's structure and ground state.", "A real form can lie above another if it is made at high pressure or temperature. DFT can also misrank two forms, as r²SCAN puts rutile above anatase, and hcp Co above bcc."], "caution": "Some of these results are doubtful; see the notes after them.", "values": {"highest_mode_slope_cm-1_per_GPa": 1.6, "highest_mode_gruneisen_parameter": 2.9, "least_gruneisen_parameter_of_modes_from_50_cm-1": 2.9, "modes": [{"frequency_cm-1": 142, "symmetry": "A2u", "allowed_in": "infrared", "gruneisen_parameter": 3.6, "slope_cm-1_per_GPa": 1.9, "kinetic_energy_and_motion": "Ru 64%, Ta 36%"}, {"frequency_cm-1": 154, "symmetry": "Eu", "allowed_in": "infrared", "gruneisen_parameter": 2.9, "slope_cm-1_per_GPa": 1.6, "kinetic_energy_and_motion": "Ru 64%, Ta 36%"}], "bulk_modulus_GPa": 270, "percent_change_of_axes_for_1_percent_of_volume": {"a": 0.31, "c": 0.37}}, "structure": {"cell": {"a": 3.044, "c": 3.393}, "sites": [["Ta", "1a", 0, 0, 0], ["Ru", "1d", 0.5, 0.5, 0.5]], "relaxed_in": "r²SCAN", "starting_structure": "a measured one from the Crystallography Open Database"}, "ground_state": {"method": "r²SCAN", "program": "dft", "energy_above_hull_meV_per_atom": 76, "magnetic_order": "none"}, "notes_on_the_results": {"notes": ["If it's really a metal, free electrons largely hide the infrared lines.", "Its harmonic spectrum, by frozen waves, has a mode of 145i cm⁻¹ at R, so the crystal may distort at 0 K, and all of this is for the undistorted structure.", "The remaining notes are on the crystal's structure and ground state.", "The crystal lies 76 meV per atom above another structure of this formula, one from our own calculations in space group P2/m."]}, "run_times": {"this_property": ["r²SCAN relaxation in a fixed cell, 5 runs (2 atoms, 6,656 k-points, 1 step): 7 to 9 s each on 4 vCPUs (AMD EPYC), summing to 40 s.", "r²SCAN DFPT Γ-point phonons with their ground state, 3 runs (2 atoms, 6,300 k-points): 43 to 84 s each on 16 vCPUs, summing to 3.4 min.", "Together these used 58 vCPU-minutes."]}}